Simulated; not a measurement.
{"formula": "HfAs2O7", "space_group": "C2/c", "property": "refractive index and optical absorption", "method": {"name": "r²SCAN by independent particles, moved to HSE06's gap, without excitons, local fields, phonons or spin–orbit coupling", "program": "dft", "known_error": "In our tests on 54 crystals with direct gaps over 1.2 eV, it missed the refractive index measured below the gap by 3% on average, while Abbe numbers were about a quarter too high, and absorption near the edge was often only half the measured."}, "notes": ["The onsets share the error of HSE06's gap. In our tests on 19 crystals other than halides to which it gave over 6 eV, HSE06 missed the measured gap, mostly an edge of absorption, by 0.65 eV on average, and was usually too narrow.", "The remaining notes are on the crystal's structure and ground state.", "The gap in r²SCAN is typically 20 to 30% too narrow, by our tests."], "structure": {"cell": {"a": 7.126, "b": 8.267, "c": 9.793, "beta": 103.17}, "sites": [["Hf", "4a", 0, 0, 0], ["As", "8f", 0.1895, 0.364, 0.2012], ["O", "4e", 0, 0.4667, 0.25], ["O", "8f", 0.1037, 0.1882, 0.1315], ["O", "8f", 0.1434, 0.16, 0.6505], ["O", "8f", 0.2411, 0.017, 0.9147]], "relaxed_in": "r²SCAN", "starting_structure": "a guess, made by putting other elements into another crystal's structure, and relaxing or resizing it with learned potentials"}, "values": {"refractive_index_at_long_wavelengths": 1.75, "electronic_permittivity": 3.07, "refractive_index_at_589_nm": 1.77, "refractive_index_at_589_nm_by_polarisation": {"at 7° from a": 1.76, "along b": 1.77, "nearly perpendicular to the ab plane": 1.79}, "birefringence_at_long_wavelengths": 0.035, "birefringence_at_589_nm": 0.038, "abbe_number": 51, "onset_of_direct_absorption_at_1_per_μm_eV": 6.56, "onset_above_band_gap_eV": 0.56, "onset_of_direct_absorption_at_10_per_μm_eV": 6.86, "direct_absorption_at_589_nm_per_μm": 0, "efficiency_of_an_ideal_solar_cell_0.5_μm_thick_by_direct_absorption_percent": 0.0}, "ground_state": {"method": "r²SCAN", "program": "dft", "energy_above_hull_meV_per_atom": 5, "magnetic_order": "none"}, "notes_on_the_results": {"notes": ["Every transition is moved up by 1.26 eV, which makes the least direct gap 6.01 eV, as in HSE06. That is also its band gap.", "The transition across r²SCAN's least direct gap, at Γ, is forbidden or nearly so: its Kane energy 2|p|²/m is under 0.01 eV. The first transition at that point whose mean Kane energy is 1 eV or more lies 0.61 eV higher.", "Direct absorption that is under 1 per μm, but can still matter in a thick piece, begins at the least direct gap of 6.01 eV.", "Some polarisation reaches 1 per μm at 6.45 eV, and at 6.65 eV all of them do, a spread of 0.20 eV. The first polarisation lies at 12° from c and the last at 24° from a, 89° apart.", "Up to 13 eV, the mean ε₂, smoothed by 0.1 eV, has peaks of 4.5 at 8.7 eV and 3.4 at 11.6 eV.", "The remaining notes are on the crystal's structure and ground state.", "The crystal lies 5 meV per atom above another structure of this formula, one built by analogy with a form of TiAs₂O₇, in space group P2_1/c."]}, "run_times": {"this_property": ["HSE06 single point with band energies (20 atoms, 30 k-points, bands at 5 k-points): 25 s on 16 vCPUs (AMD EPYC).", "r²SCAN single point with independent-particle optics (20 atoms, 75 k-points, 169 bands, k·p interpolation between the k-points): 1.9 min on 4 vCPUs (AMD EPYC).", "r²SCAN single point with independent-particle optics (20 atoms, 75 k-points, 1 k-point for the optics, 49 empty bands): 35 s on 4 vCPUs (AMD EPYC).", "Together these used 16 vCPU-minutes."]}}